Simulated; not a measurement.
{"formula": "AsF5", "space_group": "I4/m", "property": "point defect", "of": {"defect": "As vacancy"}, "method": {"name": "r²SCAN+rVV10 supercell at one k-point, searched from several starting structures in PBEsol, corrected for its size, and set against HSE06's band edges", "program": "VASP 6.6.1, with our DFT code for the band edges and the permittivity, and pydefect 0.10.1 for the correction"}, "notes": ["The remaining notes are on the crystal's structure and ground state.", "The gap of a halide in r²SCAN+rVV10 is typically 25 to 35% too narrow, by our tests."], "caution": "Some of these results are doubtful; see the notes after them.", "values": {"stable_charges": null, "transition_levels": null, "formation_energy_with_fermi_level_at_valence_band_top_eV": null, "formation_energy_with_fermi_level_in_mid_gap_eV": null}, "structure": {"cell": {"a": 6.21, "c": 3.782}, "sites": [["As", "2a", 0, 0, 0], ["F", "2b", 0, 0, 0.5], ["F", "8h", 0.0713, 0.2632, 0]], "relaxed_in": "r²SCAN+rVV10", "starting_structure": "a calculated one from the Alexandria database"}, "ground_state": {"method": "r²SCAN+rVV10", "program": "our DFT code", "energy_above_hull_meV_per_atom": 25, "magnetic_order": "none"}, "notes_on_the_results": {"notes": ["By its imaginary polar vibration the perfect crystal would distort at 0 K, and these numbers are for the undistorted form.", "Charges from +1 to −5 were calculated, in a supercell of 60 atoms whose images lie 9.6 Å apart. There, at one mean-value k-point, away from Γ, VASP relaxed 38 defect structures with PBEsol, and then, with r²SCAN+rVV10, the best at each charge that the defect held. A relaxation stops, often at its first step in the second functional, once it is predicted to gain under 4 meV more in the first or 8 meV in the second, and that gain is counted. One that runs out of steps may have up to 50 meV left. The size correction (after Kumagai and Oba) uses a static permittivity taken as 3 to over 200 by axis. In our DFT code's perturbation theory with r²SCAN a polar vibration is imaginary, at 101i cm⁻¹, so the crystal has no static permittivity of its own, and that vibration is taken as real and very soft.", "The band edges are HSE06's, by our DFT code, 6.7 eV apart. Aligned by the mean electrostatic potential, HSE06's valence-band top lies 1.20 eV below r²SCAN+rVV10's, and its conduction-band bottom 0.55 eV above r²SCAN+rVV10's, whose gap is 4.98 eV with the supercell's settings. Unless it is said below, a deep level stays put while those edges move, so its depth changes by that edge's shift.", "The defect's levels aren't settled, since at a charge of −2 and −4 a run didn't finish or didn't settle, and at a charge of −3 and −5 the whole cell rearranged. Started from the same rearrangement, the perfect supercell gains nothing that matters in PBEsol, so the rearrangement is the defect's own, and reaches too far for this cell.", "The study goes on without counting those runs of the defect, so none of the numbers below is settled. That leaves no calculated state at a charge of −2, −3, −4 and −5, though one there may be stable. It may lie far lower, so any formation energy below may be far too high, and any charge beyond those that were calculated is a guess. As the Fermi level rises through the gap, the defect's charge goes from 0 to −1. (0/−1) lies 2.45 eV above the valence-band top and 4.28 eV below the conduction-band bottom: its hole traps itself on a single F (one with 1 As neighbour). That comes from the closed shell's own orbital, counted from the band edge, which avoids the self-interaction that spreads such a carrier. This level moves with that edge, so HSE06's shift is no part of its depth.", "At a charge of −1, its 6 nearest F (at first 1.69 to 1.89 Å away) move by under 0.05 Å on average, and 4 atoms have between them formed 2 F–F bonds of 1.41 Å. At a charge of 0 the defect has the trapped hole. 86% of its orbital is on one F, with 8% on another F nearby. The first F's bond to As, of 1.67 Å, lengthens by 0.29 Å. Four other bonds of 1.95 to 2.20 Å, each between one As and one F, shorten by between 0.17 and 0.45 Å.", "Formation energy, not settled: 3.51 eV with the Fermi level in mid-gap (4.42 eV at the valence-band top and 0.15 eV at the conduction-band bottom), under the conditions of growth that favour the defect most, with a chemical potential, counted from the element at 0 K, of −7.89 eV for As, in equilibrium with F₂ gas at 1000 K and 1 bar. Under the conditions that favour it least, it costs 4.26 eV more.", "At a charge of 0 the defect can capture an electron from the conduction-band bottom, which frees 4.28 eV. Its luminescence isn't settled, since its levels aren't, so these numbers are only for information. The atoms then move, by 5.2 amu^½ Å in mass-weighted distance, and give 2.56 eV to phonons, so the emission peaks at 1.71 eV. Of that relaxation, 0.67 eV is the correction for the cell's size, mostly for the ions' polarisation beyond it. The motion and its forces are only those within the cell. By the forces that set off that motion, the phonons' mean energy is 45 meV, and so the Huang–Rhys factor is 57. That makes the band 0.80 eV wide at half its height in the cold, and 0.96 eV at 300 K. The two states' parabolas cross 0.29 eV up, which is the classical barrier to capture without light. Any error in HSE06's gap passes into these energies.", "At a charge of +1, −1, −3, −4 and −5 at least one starting structure didn't settle, or rearranged the whole cell, and is left out. At a charge of −3 or above, the vacancy's holes can bond the anions around it in many ways. So further starting structures brought those anions together, or moved one towards the empty site. The most promising new structures, if any, were also relaxed in r²SCAN+rVV10, and count where it finds them clearly lower. A still lower one isn't ruled out.", "These further numbers aren't settled. States at a charge of −3 and −5 aren't counted, since the whole cell rearranged. If they are counted, then by r²SCAN+rVV10's own states, at +1, 0, −1, −3 and −5, without the trapped one, (−1/−3) lies 3.19 eV above the valence-band top, and (−3/−5) lies 0.95 eV below the conduction-band bottom. The formation energy in mid-gap is then 3.16 eV, under the conditions of growth that favour the defect most.", "The remaining notes are on the crystal's structure and ground state.", "The crystal lies 25 meV per atom above another structure of this formula, a measured one (COD 1540289) in space group P6_3/mmc, made of separate AsF₅ molecules."], "on_the_method": {"known_error": "This sort of defect wasn't checked systematically, but donors' levels deeper than 0.1 eV were 0.4 eV from measured ones on average, and anion vacancies' 0.6 eV; formation energies were 0.5 eV off for Schottky and Frenkel pairs, nearly all in halides, and a like calculation of neutral oxygen vacancies was 0.8 eV off."}}, "run_times": {"this_property": ["Our DFT code, r²SCAN single point, 2 runs (6 atoms): 4 s (160 k-points) and 8 s (500 k-points) on 4 vCPUs (Intel Xeon).", "Our DFT code, r²SCAN single point with band energies, 3 runs (6 atoms): from 5 s (160 k-points, bands at 16 k-points) to 9 s (160 k-points, bands at 113 k-points) on 4 vCPUs (Intel Xeon), summing to 22 s.", "Our DFT code, HSE06 single point with band energies (6 atoms, 81 k-points, bands at 1 k-point): 7 s on 16 vCPUs (AMD EPYC).", "Our DFT code, r²SCAN DFPT Γ-point phonons, permittivity and Born charges with their ground state (6 atoms, 160 k-points, further k-points of its own for the field's response): 10 s on 16 vCPUs (AMD EPYC).", "pydefect, finite-size charge corrections, 42 runs: 2 to 6 s each on 4 vCPUs, summing to 2.4 min.", "Its runs, timed or not, include those on the perfect crystal, and any on an element, but not those behind its hull of competing phases."]}}